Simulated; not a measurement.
{"formula": "Sr2PdZn4Ge3", "space_group": "P-4m2", "property": "relaxed structure and formation energy", "method": {"name": "r²SCAN", "program": "dft", "known_error": "On alloys and other crystals with few anions or none in our tests, it missed measured formation enthalpies by 0.05 eV per atom and volumes by 1.5% on average. Its competing phases and elements may have used any of our builds. Put on one zero, their energies agreed within 0.13 meV per atom in nine of ten, but about one magnetic run in fifty ended in another state."}, "notes": ["A learned potential took the relaxation's first steps, and DFT finished it. No distortion of lower symmetry was looked for, except any that an order of spins or orbitals brings, so the crystal may be unstable against one.", "The hull is built from a list of measured and predicted phases of these elements, in the same method. Most of those were relaxed by a learned potential and then loosely by DFT, which in a few left the potential's cell as it was.", "In our tests the cohesive energies of 22 transition metals missed by 0.4 eV per atom on average, and a compound carries its elements' errors in proportion.", "The states at the Fermi level are averaged over about 0.1 eV.", "A label such as Zn1 counts that element's sites, in the structure's order.", "Our list of phases has no other structure of this formula, so none was compared."], "structure": {"cell": {"a": 4.335, "c": 10.575}, "sites": [["Sr", "2g", 0, 0.5, 0.2475], ["Pd", "1a", 0, 0, 0], ["Zn", "1c", 0.5, 0.5, 0.5], ["Zn", "1d", 0, 0, 0.5], ["Zn", "2g", 0, 0.5, 0.8731], ["Ge", "1b", 0.5, 0.5, 0], ["Ge", "2g", 0, 0.5, 0.6358]], "relaxed_in": "r²SCAN", "before_relaxation": {"source": "a calculated one from the Alexandria database", "space_group": "P-4m2", "cell": {"a": 4.39, "c": 10.643}, "sites": [["Sr", "2g", 0, 0.5, 0.247], ["Pd", "1a", 0, 0, 0], ["Zn", "1c", 0.5, 0.5, 0.5], ["Zn", "1d", 0, 0, 0.5], ["Zn", "2g", 0, 0.5, 0.8737], ["Ge", "1b", 0.5, 0.5, 0], ["Ge", "2g", 0, 0.5, 0.6358]]}}, "values": {"formation_energy_eV_per_atom": -0.474, "energy_above_hull_meV_per_atom": 44, "cohesive_energy_eV_per_atom": 3.0, "band_gap_eV": 0.0, "states_at_fermi_level_per_eV_per_atom": 0.31, "unenhanced_sommerfeld_coefficient_mJ_per_K2_per_mol_of_atoms": 0.73, "density_g_per_cm3": 6.36, "volume_Å3_per_atom": 19.87, "magnetic_order": "none", "dimensions_of_bonding": 3, "is_polar": false, "nearest_neighbours_Å": {"Zn–Ge": 2.51, "Pd–Zn": 2.55, "Sr–Ge": 3.3}, "neighbours": {"Sr": "6 Ge (4 at 3.30 and 2 at 3.40 Å), 8 Zn (4 at 3.32 and 4 at 3.44 Å) and 2 Pd at 3.40 Å", "Pd": "4 Zn at 2.55 Å, 4 Ge at 3.07 Å and 4 Sr at 3.40 Å [distorted cuboctahedron]", "Zn1 and Zn2": "4 Ge at 2.60 Å, 4 Zn at 3.07 Å and 4 Sr at 3.44 Å", "Zn3": "3 Ge (1 at 2.51 and 2 at 2.55 Å), 2 Pd at 2.55 Å and 4 Sr at 3.32 Å", "Ge1": "4 Zn at 2.55 Å, 4 Pd at 3.07 Å and 4 Sr at 3.40 Å [distorted cuboctahedron]", "Ge2": "5 Zn (1 at 2.51 and 4 at 2.60 Å) and 4 Sr at 3.30 Å"}, "lowest_mixture_of_other_formulas": [{"formula": "SrZn2Ge2", "space_group": "I4/mmm", "share_of_atoms": 0.5, "formation_energy_eV_per_atom": -0.42, "structure_is_from": "the Materials Project"}, {"formula": "SrZnGe", "space_group": "P6_3/mmc", "share_of_atoms": 0.3, "formation_energy_eV_per_atom": -0.63, "structure_is_by_analogy": true}, {"formula": "PdZn", "space_group": "P4/mmm", "share_of_atoms": 0.2, "formation_energy_eV_per_atom": -0.596, "structure_is_from": "the Materials Project"}], "energy_above_that_mixture_meV_per_atom": 44}, "notes_on_the_results": {"notes": ["The formation energy is relative to fcc Sr (ferromagnetic in r²SCAN, unlike the real metal; the moments lower that metal by about 8 meV per Sr atom), fcc Pd (ferromagnetic in r²SCAN, unlike the real metal; the moments lower that metal by about 10 meV per Pd atom), hcp Zn and diamond Ge.", "No lower state came from starting with parallel spins."]}, "run_times": {"relaxation_and_ground_state": ["The learned potential PET-MAD, first guess at the structure, which DFT may not use (10 atoms): 10 s on 4 vCPUs (AMD EPYC).", "r²SCAN single point, 5 runs (10 atoms): from 14 s (192 k-points, light settings) to 37 s (192 k-points, spin-polarised, light settings) on 4 vCPUs (AMD EPYC), summing to 1.9 min.", "r²SCAN relaxation, 2 runs (10 atoms, 5 steps): 13 s (196 k-points) and 28 s (432 k-points) on 16 vCPUs (AMD EPYC).", "r²SCAN single point with band energies (10 atoms, 256 k-points, bands at 115 k-points): 17 s on 16 vCPUs (AMD EPYC).", "Together these used 24 vCPU-minutes."]}}